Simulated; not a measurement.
{"material": "amorphous SiO₂/largely crystalline HfO₂ with an oxide layer of 75% Al and 25% Ge", "family": "dipole layers between amorphous silica and largely crystalline hafnia", "design": {"dopant": "Ge", "codopant": "Al", "share": 75}, "added_cations_1e14_per_cm2": {"Al": 5.44, "Ge": 1.81}, "method": "Learned potentials made this structure. NEP89 quenched the two films, and PET-MAD relaxed them, and then, with every mass set to 25 u, melted the middle of the stack at 5000 K, held it at 3200 K for 4.5 ps, cooled it to 1400 K in 9 ps and then to 100 K, and relaxed it. r²SCAN at 500 eV (PAW, Γ point, dipole correction) then relaxed it for up to 12 steps, towards 0.12 eV/Å. Atoms tagged 0 stayed where the potentials put them, and those tagged 2 moved as one body. The undoped stacks' and crystalline oxides' values were calculated beforehand in the DFT code, with the same PAW files. A threshold shift is the vacuum step of a blank, which is the same stack with a layer of HfO₂, less this stack's.", "check_against_measurements": "This method missed its check: for six elements, differences between mean shifts were 0.32 V off, where 0.25 was allowed and predicting no change gives 0.44. That supports a large change's direction, and not its size. The other quantities are unchecked. Measured with Al alone, in other stacks: +40 mV for each 10¹⁴/cm² (Suarez-Segovia et al., IEEE Electron Device Letters), and +0.12 V for 0.56 nm of its oxide (Zheng et al., IEEE Transactions on Electron Devices, 2022). No measured shift was compared for Ge.", "limits": "There is no silicon channel, gate metal or fixed charge, and the layer was put at the interface by hand. The potentials have no explicit long-range electrostatics. PET-MAD's energies favour large dipoles more than r²SCAN's do, so it probably exaggerates differences between layers. The slab's free faces can set its gap. The melt's height is fixed by an assumed volume for each oxide, which the added thickness mostly repeats.", "note": "This is one small glass. Its step scatters from glass to glass by 0.6 to 1.2 V, depending on the layer, so only the mean of many is a prediction. A state's shares are as the DFT code divides it among the atoms, and another division would give other shares.", "zero_of_the_shifts": "The blank only adds HfO₂ to HfO₂, which should shift nothing, yet its vacuum step lies 0.26 ± 0.05 V from that of the stack with no layer, for an unknown cause. So the zero of these shifts is unsure by about that much, and those from the blank were mostly more negative than the measured ones.", "threshold_shift_of_all_cells_V": {"mean": 0.224, "standard_error": 0.083, "cells": 125, "mean_from_the_stack_with_no_layer": 0.476}, "r2SCAN": {"vacuum_step_hafnia_less_silica_eV": -1.577, "slab_gap_eV": 4.314, "highest_filled_state_shares": {"Si": 0.0, "O": 0.96, "Hf": 0.04, "Al": 0.0, "Ge": 0.0}, "lowest_empty_state_shares": {"Si": 0.01, "O": 0.51, "Hf": 0.36, "Al": 0.02, "Ge": 0.11}, "threshold_shift_V": -0.515, "largest_force_left_eV_per_angstrom": 0.057, "dopants": {"Al": {"effective_coordination_number": 4.04, "oxygen_bond_angstrom": 1.797, "share_of_its_oxygens_on_Si": 0.67, "share_of_its_oxygens_on_Hf": 0.43}, "Ge": {"effective_coordination_number": 3.92, "oxygen_bond_angstrom": 1.764, "share_of_its_oxygens_on_Si": 0.14, "share_of_its_oxygens_on_Hf": 0.86}}, "Si_O_Si_bridges": 38, "oxygens_on_one_Si": 20, "O_O_bonds": 0}, "structure_from_the_learned_potentials": {"cell_angstrom": [10.5, 10.5, 29.0], "elements": "Si O Si Si Si O O O O Si O O Si O O O O O Si O O Si O O Si Si O Si O Si O O O O Si O O Si O Si O O O Si Si O Si Si Si O Si O O O Si O O O O O O O O Si O O O O O Si O O O Hf Hf Hf Hf Hf Hf O Hf O Hf O O O O O Hf Hf O O O O Hf O O O Hf O O O O O Hf O O O O Hf Hf Hf Hf O O O O O O O O Hf O Hf O O O Hf O O O O Hf O O O O Hf O Hf O O Hf O O Al Ge O O O O O O O Al O Al O Al O Al Ge Al O O", "tags": "111101100011101111100011001001100010010001111001001111000110010000110111121221211111212122211222211112121211212212112211112112211122112222221222111111111111111111111", "positions_angstrom": [[9.884, 9.73, 13.897], [9.174, 10.215, 12.5], [6.403, 8.364, 11.97], [2.701, 7.916, 9.606], [8.864, 7.868, 6.634], [10.016, 2.237, 12.138], [2.399, 7.654, 11.2], [5.533, 2.681, 6.972], [7.373, 4.471, 6.332], [2.384, 2.802, 9.187], [0.241, 8.431, 13.272], [9.41, 4.223, 10.634], [5.49, 4.336, 11.749], [10.433, 10.126, 8.863], [3.345, 9.412, 9.607], [8.8, 1.097, 10.13], [9.466, 7.671, 10.563], [3.195, 1.608, 9.95], [8.093, 7.496, 9.71], [9.747, 3.645, 5.683], [7.304, 3.575, 8.776], [9.928, 2.061, 6.063], [6.716, 4.464, 17.394], [0.034, 0.491, 14.6], [4.35, 5.27, 9.092], [6.373, 3.944, 7.482], [3.417, 9.324, 13.151], [0.784, 9.171, 7.85], [3.167, 4.187, 8.972], [6.206, 4.882, 15.838], [5.614, 2.857, 11.125], [6.188, 0.344, 5.953], [8.029, 0.079, 7.798], [1.421, 7.861, 8.536], [0.214, 3.492, 11.33], [2.064, 2.247, 7.724], [4.922, 0.519, 8.306], [5.809, 1.428, 11.854], [10.311, 8.581, 6.714], [8.949, 4.845, 6.464], [3.718, 6.763, 9.171], [3.031, 6.649, 13.538], [9.125, 8.68, 14.985], [8.5, 4.587, 9.339], [4.139, 0.319, 9.679], [1.906, 10.106, 7.167], [2.13, 1.106, 6.591], [8.86, 1.154, 11.751], [5.07, 1.144, 6.806], [5.334, 5.141, 7.823], [1.944, 4.201, 15.978], [7.644, 7.488, 12.668], [5.28, 0.305, 10.819], [7.702, 5.922, 9.78], [7.746, 10.481, 6.193], [3.649, 1.097, 6.007], [9.071, 6.394, 5.959], [5.108, 5.228, 10.496], [6.789, 4.814, 12.539], [9.815, 1.931, 7.692], [0.899, 1.515, 5.592], [4.99, 7.55, 12.002], [9.45, 4.824, 8.022], [9.256, 0.728, 8.631], [8.181, 7.773, 8.119], [7.981, 8.925, 5.753], [4.204, 4.213, 12.807], [6.241, 9.677, 12.881], [8.751, 1.072, 5.476], [3.441, 7.883, 12.444], [6.935, 8.422, 10.417], [1.046, 2.989, 10.041], [1.824, 3.48, 19.574], [6.783, 8.995, 23.095], [8.168, 8.506, 16.92], [8.533, 6.411, 21.996], [5.03, 1.159, 21.994], [3.109, 5.038, 19.175], [5.031, 6.409, 21.998], [9.832, 7.172, 16.904], [3.728, 7.284, 15.57], [8.581, 2.829, 16.237], [6.936, 5.474, 19.249], [1.781, 8.154, 15.824], [1.53, 10.29, 23.465], [8.424, 0.724, 19.936], [10.286, 5.002, 21.517], [1.436, 0.981, 19.919], [10.282, 8.998, 23.096], [1.531, 6.409, 22.001], [10.278, 10.252, 21.512], [8.944, 8.911, 18.665], [1.546, 6.3, 19.863], [3.28, 10.247, 21.51], [10.282, 3.746, 23.098], [6.783, 2.272, 21.706], [1.529, 2.596, 23.522], [4.991, 6.172, 19.56], [10.325, 6.992, 18.969], [6.347, 9.552, 17.48], [4.878, 5.77, 15.988], [8.533, 7.847, 23.523], [4.978, 8.583, 15.083], [5.031, 10.288, 23.467], [6.544, 10.432, 19.463], [10.283, 7.528, 21.706], [8.069, 3.686, 19.327], [6.836, 7.089, 17.883], [8.53, 10.288, 23.471], [3.256, 1.812, 19.276], [8.533, 1.16, 21.996], [3.282, 8.996, 23.094], [10.235, 0.037, 19.283], [1.531, 7.849, 23.524], [7.375, 5.757, 15.153], [10.27, 5.066, 18.375], [6.784, 10.246, 21.51], [3.281, 7.522, 21.709], [5.486, 8.85, 19.781], [8.559, 6.43, 19.894], [0.435, 10.458, 17.284], [0.16, 7.109, 15.051], [10.281, 2.28, 21.703], [10.147, 1.537, 16.28], [4.775, 1.456, 13.147], [6.782, 7.522, 21.707], [8.528, 5.038, 23.468], [2.155, 9.351, 17.545], [5.037, 1.114, 19.936], [1.026, 8.748, 19.046], [5.032, 2.596, 23.52], [3.278, 4.995, 21.514], [10.346, 3.611, 19.58], [1.04, 2.936, 16.306], [6.779, 4.996, 21.512], [3.281, 2.273, 21.707], [5.03, 5.037, 23.47], [3.28, 3.744, 23.098], [8.533, 2.597, 23.524], [1.529, 1.161, 21.992], [2.542, 5.028, 17.222], [5.032, 7.847, 23.521], [6.782, 3.744, 23.096], [1.531, 5.039, 23.477], [1.219, 4.328, 12.286], [4.88, 10.031, 13.97], [6.547, 0.516, 16.446], [3.737, 7.909, 17.59], [4.263, 3.478, 18.878], [5.848, 3.496, 15.114], [7.379, 1.511, 12.266], [9.552, 6.175, 13.453], [2.991, 3.656, 14.787], [3.198, 0.489, 17.806], [5.255, 7.768, 18.497], [8.254, 0.114, 16.261], [9.488, 7.546, 12.268], [6.612, 1.629, 17.853], [2.501, 4.86, 13.364], [5.288, 0.709, 15.338], [7.77, 5.871, 13.478], [7.761, 2.985, 17.733], [4.536, 2.943, 14.148], [9.924, 2.018, 18.396], [1.292, 5.365, 14.98]]}, "structure_after_r2SCAN": {"cell_angstrom": [10.5, 10.5, 29.0], "elements": "Si O Si Si Si O O O O Si O O Si O O O O O Si O O Si O O Si Si O Si O Si O O O O Si O O Si O Si O O O Si Si O Si Si Si O Si O O O Si O O O O O O O O Si O O O O O Si O O O Hf Hf Hf Hf Hf Hf O Hf O Hf O O O O O Hf Hf O O O O Hf O O O Hf O O O O O Hf O O O O Hf Hf Hf Hf O O O O O O O O Hf O Hf O O O Hf O O O O Hf O O O O Hf O Hf O O Hf O O Al Ge O O O O O O O Al O Al O Al O Al Ge Al O O", "tags": "111101100011101111100011001001100010010001111001001111000110010000110111121221211111212122211222211112121211212212112211112112211122112222221222111111111111111111111", "positions_angstrom": [[9.704, 9.529, 13.847], [9.084, 10.11, 12.449], [6.325, 8.259, 11.943], [2.686, 7.904, 9.594], [8.864, 7.868, 6.634], [9.965, 2.156, 12.119], [2.324, 7.603, 11.164], [5.533, 2.681, 6.972], [7.373, 4.471, 6.332], [2.384, 2.802, 9.187], [0.078, 8.232, 13.246], [9.368, 4.176, 10.623], [5.38, 4.236, 11.75], [10.433, 10.126, 8.863], [3.317, 9.401, 9.61], [8.752, 1.071, 10.119], [9.416, 7.588, 10.562], [3.191, 1.598, 9.947], [8.052, 7.459, 9.693], [9.747, 3.645, 5.683], [7.304, 3.575, 8.776], [9.928, 2.061, 6.063], [6.461, 4.214, 17.347], [-0.148, 0.261, 14.602], [4.35, 5.27, 9.092], [6.373, 3.944, 7.482], [3.303, 9.176, 13.186], [0.784, 9.171, 7.85], [3.167, 4.187, 8.972], [5.98, 4.729, 15.816], [5.553, 2.772, 11.114], [6.188, 0.344, 5.953], [8.029, 0.079, 7.798], [1.421, 7.861, 8.536], [0.154, 3.414, 11.304], [2.064, 2.247, 7.724], [4.922, 0.519, 8.306], [5.762, 1.349, 11.85], [10.311, 8.581, 6.714], [8.949, 4.845, 6.464], [3.718, 6.763, 9.171], [2.93, 6.52, 13.482], [8.924, 8.473, 14.923], [8.49, 4.574, 9.325], [4.123, 0.301, 9.666], [1.906, 10.106, 7.167], [2.13, 1.106, 6.591], [8.803, 1.073, 11.74], [5.07, 1.144, 6.806], [5.334, 5.141, 7.823], [1.723, 3.964, 15.901], [7.537, 7.336, 12.632], [5.259, 0.225, 10.808], [7.657, 5.89, 9.756], [7.746, 10.481, 6.193], [3.649, 1.097, 6.007], [9.071, 6.394, 5.959], [5.072, 5.169, 10.509], [6.651, 4.696, 12.583], [9.815, 1.931, 7.692], [0.899, 1.515, 5.592], [4.896, 7.468, 11.962], [9.45, 4.824, 8.022], [9.256, 0.728, 8.631], [8.181, 7.773, 8.119], [7.981, 8.925, 5.753], [4.065, 4.085, 12.772], [6.166, 9.546, 12.887], [8.751, 1.072, 5.476], [3.348, 7.766, 12.418], [6.878, 8.36, 10.406], [1.026, 2.948, 10.027], [1.451, 3.164, 19.532], [6.388, 8.647, 23.058], [7.846, 8.205, 16.824], [8.139, 6.063, 21.96], [4.636, 0.812, 21.957], [2.748, 4.725, 19.163], [4.636, 6.061, 21.961], [9.559, 6.891, 16.82], [3.573, 7.164, 15.497], [8.292, 2.564, 16.182], [6.575, 5.171, 19.217], [1.576, 7.971, 15.75], [1.135, 9.942, 23.428], [8.058, 0.376, 19.891], [9.891, 4.655, 21.48], [1.061, 0.656, 19.878], [9.888, 8.65, 23.059], [1.136, 6.062, 21.964], [9.884, 9.904, 21.475], [8.636, 8.56, 18.573], [1.147, 5.961, 19.828], [2.885, 9.899, 21.473], [9.888, 3.398, 23.061], [6.388, 1.924, 21.669], [1.135, 2.248, 23.485], [4.616, 5.873, 19.53], [9.954, 6.687, 18.904], [6.078, 9.294, 17.45], [4.611, 5.573, 15.941], [8.138, 7.499, 23.486], [4.935, 8.368, 15.042], [4.636, 9.94, 23.43], [6.164, 10.138, 19.424], [9.888, 7.18, 21.669], [7.721, 3.395, 19.32], [6.49, 6.802, 17.875], [8.135, 9.941, 23.434], [2.888, 1.522, 19.249], [8.138, 0.812, 21.959], [2.888, 8.648, 23.058], [9.874, -0.281, 19.23], [1.137, 7.502, 23.488], [7.135, 5.695, 15.194], [9.886, 4.756, 18.315], [6.389, 9.898, 21.474], [2.886, 7.174, 21.672], [5.103, 8.562, 19.74], [8.196, 6.112, 19.86], [0.134, 10.212, 17.267], [-0.029, 6.911, 15.026], [9.887, 1.932, 21.666], [9.88, 1.303, 16.246], [4.704, 1.336, 13.113], [6.388, 7.174, 21.67], [8.134, 4.69, 23.431], [1.832, 9.081, 17.521], [4.653, 0.801, 19.9], [0.689, 8.424, 18.988], [4.637, 2.248, 23.483], [2.883, 4.647, 21.478], [9.98, 3.341, 19.566], [0.76, 2.723, 16.175], [6.385, 4.648, 21.475], [2.886, 1.925, 21.67], [4.635, 4.689, 23.433], [2.886, 3.396, 23.061], [8.139, 2.249, 23.487], [1.134, 0.814, 21.955], [2.255, 4.731, 17.208], [4.637, 7.499, 23.484], [6.387, 3.396, 23.059], [1.137, 4.691, 23.44], [1.122, 4.276, 12.26], [4.783, 9.857, 13.951], [6.299, 0.264, 16.441], [3.464, 7.692, 17.514], [3.916, 3.18, 18.878], [5.686, 3.364, 15.038], [7.326, 1.43, 12.277], [9.38, 5.964, 13.451], [2.815, 3.445, 14.739], [2.859, 0.228, 17.761], [4.914, 7.453, 18.488], [7.995, -0.163, 16.246], [9.377, 7.31, 12.241], [6.322, 1.382, 17.834], [2.389, 4.738, 13.356], [5.053, 0.51, 15.329], [7.599, 5.756, 13.519], [7.503, 2.709, 17.703], [4.372, 2.792, 14.098], [9.54, 1.745, 18.355], [1.174, 5.196, 14.916]]}, "run_times": ["melt and quench of 2 cells with the learned potential PET-MAD, 64 runs (165 atoms): 2,256 to 6,742 s each on 4 vCPUs (AMD EPYC, Intel Xeon).", "r²SCAN relaxation, 128 runs (165 atoms): 96 to 715 s each on 16 vCPUs (AMD EPYC, Intel Xeon).", "HSE06 single point, 4 runs (165 atoms): 383 to 537 s each on 16 vCPUs (AMD EPYC)."]}